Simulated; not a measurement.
{"formula": "ScRhPtAu", "space_group": "Pmmm", "property": "electric field gradients and quadrupole couplings", "method": {"name": "r²SCAN", "program": "dft", "known_error": "These runs use's own PAW data, which differ from the ground state's."}, "notes": ["The gradients are for atoms at rest. Vzz is the tensor's principal value of largest size. A coupling is the size of eQVzz/h, for the isotope's tabulated quadrupole moment Q (Stone, IAEA, INDC(NDS)-0833, 2021).", "Spin–orbit coupling is left out, which can move the gradients at and beside Pt and Au. In our tests it moved some heavy elements' by next to nothing, and Bi's in Bi₂Se₃ by over half.", "We haven't compared a gradient at Pt with measurement, so the known error doesn't cover it."], "caution": "Some of these results are doubtful; see the notes after them.", "structure": {"cell": {"a": 3.891, "b": 4.034, "c": 4.069}, "sites": [["Sc", "1a", 0, 0, 0], ["Rh", "1f", 0.5, 0.5, 0], ["Pt", "1d", 0.5, 0, 0.5], ["Au", "1g", 0, 0.5, 0.5]], "relaxed_in": "r²SCAN", "starting_structure": "a calculated one from the Alexandria database"}, "values": {"sites": {"Sc": {"Vzz_1e21_V_per_m2": -0.68, "asymmetry": 0.2, "isotope": "45Sc", "quadrupole_coupling_size_MHz": 3.59, "highest_NQR_line_MHz": 0.766}, "Rh": {"Vzz_1e21_V_per_m2": -3.24, "asymmetry": 0.07}, "Pt": {"Vzz_1e21_V_per_m2": -10.8, "asymmetry": 0.31}, "Au": {"Vzz_1e21_V_per_m2": -10.0, "asymmetry": 0.07, "Vzz_axis": "along a", "isotope": "197Au", "quadrupole_coupling_size_MHz": 132, "highest_NQR_line_MHz": 66.3}}}, "ground_state": {"method": "r²SCAN", "program": "dft", "energy_above_hull_meV_per_atom": 12, "magnetic_order": "none"}, "notes_on_the_results": {"notes": ["By Löwdin's projections in the DFT code, Au's d orbitals hold 9.58 electrons, and dxy + dx²−y² − (dxz + dyz)/2 − dz² is 0.00, with z along the axis of Vzz. These counts move charge from anions to cations, so they compare only between sites with like neighbours, and to about 0.03 electron. A positive imbalance makes Vzz more positive, but uneven p orbitals, which aren't counted, often outweigh it.", "The gradient at Pt is what is left of large parts that cancel.", "The gradient at Au is less sure than the known error says. Those of linear gold(I) were 11 to 38% too small, and those of square-planar gold(III) up to 1.9 mm/s off, most of all where the measured one is near zero.", "At Sc, Rh and Pt, a coarser mesh of k-points may change the gradient by up to a quarter, or by 0.04 × 10²¹ V/m² where it is small."]}, "run_times": {"this_property": ["r²SCAN single point with electric field gradients (4 atoms, 15,960 k-points): 1.8 min on 4 vCPUs (Intel Xeon).", "r²SCAN single point with electric field gradients on a coarser k-mesh as a check (4 atoms, 5,880 k-points): 48 s on 4 vCPUs (Intel Xeon).", "r²SCAN single point (4 atoms, 3,380 k-points): 40 s on 4 vCPUs (AMD EPYC).", "Together these used 13 vCPU-minutes."]}}